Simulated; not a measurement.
{"formula": "Ba4Pt3Ge", "space_group": "Pmm2", "property": "Bader charges", "method": {"name": "r²SCAN, with Bader's analysis of the density", "program": "our DFT code", "known_error": "In our tests on over 100 crystals, our DFT code's and VASP's mean charges of an element differed by 0.01 e in the median, and by about 0.3 e at most, in perchlorates, where our DFT code's match a calculation with all the electrons."}, "notes": ["Sites are numbered by element in the order of the structure's list, and are given only where an element's atoms differ by 0.05 e or more.", "A Bader charge is not an oxidation state: in a salt it's usually smaller, and in an alloy it also counts how the atoms share the space.", "Our own script averages the atoms' charges, and gives any maximum of the density on a bond between two like atoms of a non-metal or metalloid to those atoms.", "Electrons between the atoms, as in an electride, count as an atom's unless the density has a maximum there.", "The values leave out spin–orbit coupling."], "values": {"mean_charges_e": {"Ba": 1.21, "Pt": -1.34, "Ge": -0.81}, "charges_of_unlike_sites_e": {"Pt1": -1.32, "Pt2": -1.38, "Pt3": -1.33}, "mean_basin_volumes_Å3": {"Ba": 29.1, "Pt": 33.8, "Ge": 30.7}}, "structure": {"cell": {"a": 4.66, "b": 4.638, "c": 11.502}, "sites": [["Ba", "1a", 0, 0, 0], ["Ba", "1b", 0, 0.5, 0.4952], ["Ba", "1c", 0.5, 0, 0.7034], ["Ba", "1d", 0.5, 0.5, 0.2216], ["Pt", "1a", 0, 0, 0.2855], ["Pt", "1b", 0, 0.5, 0.813], ["Pt", "1c", 0.5, 0, 0.4264], ["Ge", "1d", 0.5, 0.5, 0.8974]], "relaxed_in": "r²SCAN", "starting_structure": "a calculated one from the Alexandria database"}, "ground_state": {"method": "r²SCAN", "program": "our DFT code", "energy_above_hull_meV_per_atom": 79, "magnetic_order": "none"}, "run_times": {"this_property": ["Our DFT code, r²SCAN single point with Bader charges (8 atoms, 384 k-points): 76 s on 4 vCPUs (Intel Xeon)."]}}